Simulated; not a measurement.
{"formula": "SrNi3In2", "space_group": "P6/mmm", "property": "plasma frequency and Fermi velocity", "method": {"name": "r²SCAN", "program": "The DFT code and BoltzTraP2 26.3.1", "known_error": "In our tests on 28 metals, its plasma frequencies missed the measured ones by 13% in the median and were mostly too high, most of all in the magnets Fe and FeSn, at 1.7 and 2.6 times the measured."}, "notes": ["BoltzTraP2 interpolated the bands from 396 irreducible k-points. The sums over the Fermi surface are at 300 K, without spin–orbit coupling. The plasma frequency is Drude's, unscreened. All electrons are taken to have one mean free path λ, which isn't calculated. Correlations that make electrons heavier are left out."], "structure": {"cell": {"a": 5.615, "c": 4.054}, "sites": [["Sr", "1a", 0, 0, 0], ["Ni", "3g", 0.5, 0, 0.5], ["In", "2c", "1/3", "2/3", 0]], "relaxed_in": "r²SCAN", "starting_structure": "a calculated one from the Alexandria database"}, "values": {"plasma_frequency_eV": 4.24, "rms_fermi_velocity_1e5_m_per_s": 6.37, "resistivity_times_mean_free_path_1e-16_ohm_m2": 18.9, "lowest_plasma_frequency_eV": 2.31, "highest_plasma_frequency_eV": 6.58, "resistivity_times_mean_free_path_along_best_axis_1e-16_ohm_m2": 8.55, "resistivity_times_mean_free_path_along_worst_axis_1e-16_ohm_m2": 47.4}, "ground_state": {"method": "r²SCAN", "program": "dft", "energy_above_hull_meV_per_atom": 146, "magnetic_order": "none"}, "notes_on_the_results": {"notes": ["The plasma frequency is 2.31 eV in the ab plane and 6.58 along c, with a root mean square of 4.24. On their own k-mesh, these sums have 0.31 states per eV and atom at the Fermi level.", "The resistivity times λ is 47.4 × 10⁻¹⁶ Ω m² in the ab plane and 8.55 along c, with a harmonic mean of 18.9."]}, "run_times": {"this_property": ["r²SCAN single point with band energies, 4 runs (6 atoms, 490 k-points): from 11 s (bands at 84 k-points) to 24 s (bands at 320 k-points) on 4 vCPUs (AMD EPYC), summing to 67 s.", "r²SCAN single point with band energies (6 atoms, 490 k-points, bands at 396 k-points): 6 s on 16 vCPUs (AMD EPYC).", "BoltzTraP2, band interpolation and Boltzmann transport, 3 runs (6 atoms, 6 bands): from 5 s (84 irreducible k-points) to 7 s (396 irreducible k-points) on 4 vCPUs, summing to 17 s.", "Together these used 7.2 vCPU-minutes."]}}